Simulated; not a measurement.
{"fragment": "H", "formula": "H", "face": "ZrSi₂(021)", "about": "Part of a network of reactions for the thermal atomic layer deposition of ZrSi2 on itself. The slab was cut from the crystal at rev-vdW-DF2's lattice (a = 3.698, b = 14.789, c = 3.674 Å), and is 8.9 Å thick, with its lowest 56% of atoms held and Si outermost. In rev-vdW-DF2 it had the lowest surface energy, by only 2.8%, of 36 endings of 9 low-index faces that aren't polar, each in its smallest cell, at chemical potentials midway between those of the film's equilibria with its two neighbouring solids. In rev-vdW-DF2's tests of this slab with Cl, CO and an adatom, a finer k-mesh than the energies' moved an energy of adsorption by up to 0.02 eV (1.3%), a wider cell (where the site was the same) by 0.03 eV (2.3%), and more held layers by 0.10 eV (7.1%), where the percentages are of those energies' mean size. By rev-vdW-DF2's static energies this ending would take up more Si even at the film's Si-poor limit, so a lone fragment here binds to a face that would probably be partly covered.", "method": "Plane-wave PAW DFT. rev-vdW-DF2 made the structures and vibrations, from starts that learned potentials proposed, and r²SCAN+rVV10, optB88-vdW and RPBE are single points on those structures. optB88-vdW is close kin to rev-vdW-DF2, so their agreement shows little, and RPBE has no dispersion, so it binds large fragments too weakly. A star marks what is adsorbed. Each fragment is alone in its cell on a clean face, where a film that grows is crowded and rough. Energies are electronic, with no zero-point energy unless they say so. The slab is Zr18Si36, with its lowest 30 atoms held, in a cell of 0.92 nm² by 22.5 Å, with a dipole correction. Its k-mesh is 2×2 shifted for structures and 3×3 for energies, which are extrapolated from a Gaussian smearing of 0.2 eV. Each energy had a search for lower electronic states. rev-vdW-DF2's also tested for a magnet, and the other methods have spin only where it found one. Free molecules and solids were relaxed in rev-vdW-DF2 too, in cells and meshes of their own, and each method has one cutoff for them and the slab. Atoms count as bonded within 1.22 times the sum of their covalent radii plus 0.1 Å, and hollows of different stacking aren't told apart. Wavenumbers are with the slab held still, so by the reduced mass the stretch of a bond to one of its atoms is too low, by up to about half where that atom is much the lighter.", "search": "The learned potential PET-MAD relaxed 32 starts, which were made by docking it at random sites. Another learned potential relaxed 48 more starts. DFT relaxed 2 of the proposed structures.", "known_errors": ["Against 9 binding energies of H, O and small molecules on Ru, Rh and Ir, derived from measurements, the mean absolute error was 0.33 eV (29% of the mean size) in rev-vdW-DF2, 0.49 (43%) in r²SCAN+rVV10, 0.33 (29%) in optB88-vdW and 0.29 (25%) in RPBE. In rev-vdW-DF2, all of them were too strong. RPBE's error is mostly that of NH₃ and two alkanes, which it binds too weakly or not at all. In rev-vdW-DF2, 7 differences between them of over 0.2 eV (0.61 on average) were 25% off, and 100% had the right sign. So rev-vdW-DF2 missed our pass mark (0.2 eV and 25%, with differences under 50% off and 85% right in sign). Trends between faces are barely tested. No measured case had a halogen, a precursor or a large ligand, or was on Mo or a compound.", "A random 75 early fragments were searched again, about three times as hard and from another seed. In rev-vdW-DF2 that found a state over 0.1 eV lower (3% of a mean formation energy) in 6 of them, by at most 0.8 eV. The larger ones among them had had about 50 to 65 starts on PET-MAD, where later ones have 112."], "formation_energy_eV": {"reaction": "0.5 H2(g) → H*", "rev-vdW-DF2": -0.56, "r²SCAN+rVV10": -0.66, "optB88-vdW": -0.54, "RPBE": -0.43, "range": "0.23 eV, 42% of their mean size (0.12 eV without RPBE)", "signs": "agree"}, "in_rev-vdW-DF2": {"bonded": "H to 1 Si and 1 Zr", "bonds_to_the_slab_Å": {"H1–Si(s)": [1.56], "H1–Zr(s)": [2.31]}, "bader_charge_e": -0.64, "work_function_eV": {"clean": 4.95, "with_it": 4.86}, "d_band_centre_of_the_bonded_atoms_when_clean_eV": 1.31, "largest_move_of_a_slab_atom_Å": 0.2, "wavenumbers_cm-1": "558 618 1730", "poses_and_their_eV_above_it_on_the_structures_mesh": [["H to 1 Si and 1 Zr", 0.0], ["H to 1 Si and 2 Zr", 0.39]], "structure_Å": "H1 0.00 0.00 0.53; Zr(s) -1.35 0.91 -1.11; Si(s) 0.93 -0.62 -0.57"}, "run_times": ["a search for a fragment's poses with the learned potential PET-MAD (55 atoms): 57 s on 16 vCPUs (Intel Xeon).", "relaxations with a learned potential, and not DFT (55 atoms): 5 s on one shared H100.", "rev-vdW-DF2 relaxation of a slab, 3 runs (54 to 55 atoms): 18 to 30 s each on 16 vCPUs (AMD EPYC).", "rev-vdW-DF2 single point on a slab, with a search for lower electronic states, 3 runs (54 to 55 atoms): 11 to 236 s each on 16 vCPUs (AMD EPYC, Intel Xeon).", "r²SCAN+rVV10 single point on a slab, with a search for lower electronic states, 2 runs (54 to 55 atoms): 40 to 90 s each on 16 vCPUs (AMD EPYC, Intel Xeon).", "optB88-vdW single point on a slab, with a search for lower electronic states, 2 runs (54 to 55 atoms): 22 to 50 s each on 16 vCPUs (AMD EPYC, Intel Xeon).", "RPBE single point on a slab, with a search for lower electronic states, 2 runs (54 to 55 atoms): 12 to 17 s each on 16 vCPUs (AMD EPYC, Intel Xeon).", "rev-vdW-DF2 force constants of an adsorbate by finite differences in the DFT code (55 atoms): 120 s on 16 vCPUs (AMD EPYC)."]}